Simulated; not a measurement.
{"series": "Core levels after adsorption of the compounds M(NMe2)4 on Ru(0001), with a full layer of H in fcc hollows", "what_changes": "the central atom M", "about": "These values are gathered from the members' own records, and the series may have further members that aren't given here. A pair of members is compared in the methods that have both. The methods disagree on it if two put it in opposite orders, each by more than any stated margin, and it's otherwise too close to tell if one is within that margin. Signs are counted likewise. A percentage is null where the mean size is within the margin. Agreement between methods doesn't show that they're right.", "quantities": [{"quantity": "shift of the named atom's line from the free molecule's, in eV", "methods_and_checks": ["Plane-wave PAW DFT in VASP 6.6.1, as the difference of total energies with and without a core hole, corrected on a surface for the hole's periodic images. Each functional takes the same structure, which r²SCAN+rVV10 in our DFT code relaxed, mostly from a learned potential's proposal. Each element's binding energies are tied to one measured line, so the functionals' agreement on their size shows little, and it's their changes between members that test them. The runs have a frozen core, and on our test molecules r²SCAN's 2p shifts of Al, Si, P and S were on average 6 to 7% larger than all-electron PySCF's, by up to 0.6 eV, and some metals' were off by as large a share or more. A small shift whose initial- and final-state parts nearly cancel can be off by a larger one. A member with unlike atoms of an element gives the sort that its note names. Unless the quantity names an element, that atom can be of another element from one member to the next, as the one that binds comes first. Outside metals each face has its own zero, its vacuum level, so a change of binding energy between faces includes that of their potentials, and spectra wouldn't show it as it stands. Members can differ in their site and coverage, and their own records have the known errors."], "members": [{"member": "Zr(NMe2)4", "note": "3d5/2 of Zr in Zr(NMe2)4 (which has no bond to the surface), bonded to 4 N; counted from free Zr(NMe2)4's Zr bonded to 4 N; its own record has a doubt; its sort is unchecked against measurements", "r²SCAN": -0.13, "RPBE": -0.19, "PBEsol": -0.04}, {"member": "Hf(NMe2)4", "note": "4f7/2 of Hf in Hf(NMe2)4 (which has no bond to the surface), bonded to 4 N; counted from free Hf(NMe2)4's Hf bonded to 4 N; its own record has a doubt; its sort is unchecked against measurements", "r²SCAN": -0.12, "RPBE": -0.19, "PBEsol": -0.05}], "agreement": {"margin": 0.1, "all methods": {"on_each_member's_sign": {"agree": 0, "disagree": 0, "too_close_to_tell": 2}, "on_each_pair's_order": {"agree": 0, "disagree": 0, "too_close_to_tell": 1}}, "RPBE against r²SCAN": {"on_each_member's_sign": {"agree": 2, "disagree": 0}, "on_each_pair's_order": {"agree": 0, "disagree": 0, "too_close_to_tell": 1}, "mean_difference": -0.065, "mean_absolute_difference_as_percent_of_the_mean_size": 52.0, "mean_absolute_difference_in_changes_between_members_as_percent_of_their_mean_size": null}, "PBEsol against r²SCAN": {"on_each_member's_sign": {"agree": 0, "disagree": 0, "too_close_to_tell": 2}, "on_each_pair's_order": {"agree": 0, "disagree": 0, "too_close_to_tell": 1}, "mean_difference": 0.08, "mean_absolute_difference_as_percent_of_the_mean_size": 64.0, "mean_absolute_difference_in_changes_between_members_as_percent_of_their_mean_size": null}}}, {"quantity": "N 1s binding energy from the Fermi level, in eV", "methods_and_checks": ["Plane-wave PAW DFT in VASP 6.6.1, as the difference of total energies with and without a core hole, corrected on a surface for the hole's periodic images. Each functional takes the same structure, which r²SCAN+rVV10 in our DFT code relaxed, mostly from a learned potential's proposal. Each element's binding energies are tied to one measured line, so the functionals' agreement on their size shows little, and it's their changes between members that test them. The runs have a frozen core, and on our test molecules r²SCAN's 2p shifts of Al, Si, P and S were on average 6 to 7% larger than all-electron PySCF's, by up to 0.6 eV, and some metals' were off by as large a share or more. A small shift whose initial- and final-state parts nearly cancel can be off by a larger one. A member with unlike atoms of an element gives the sort that its note names. Unless the quantity names an element, that atom can be of another element from one member to the next, as the one that binds comes first. Outside metals each face has its own zero, its vacuum level, so a change of binding energy between faces includes that of their potentials, and spectra wouldn't show it as it stands. Members can differ in their site and coverage, and their own records have the known errors."], "members": [{"member": "Zr(NMe2)4", "note": "1s of N in Zr(NMe2)4 (which has no bond to the surface), bonded to 2 C and Zr; the mean of 1 at 397.32 and 3 at 397.21 in r²SCAN; its own record has a doubt; its sort is unchecked against measurements. With a hole in every cell the work function is under 2 eV, so the species probably draws too many electrons.", "r²SCAN": 397.24, "RPBE": 397.32, "PBEsol": 397.49}, {"member": "Hf(NMe2)4", "note": "1s of N in Hf(NMe2)4 (which has no bond to the surface), bonded to 2 C and Hf; the mean of 1 at 397.53 and 3 at 397.32 in r²SCAN; its own record has a doubt; its sort is unchecked against measurements. With a hole in every cell the work function is under 2 eV, so the species probably draws too many electrons.", "r²SCAN": 397.37, "RPBE": 397.45, "PBEsol": 397.61}], "agreement": {"margin": 0.1, "all methods": {"on_each_member's_sign": {"agree": 2, "disagree": 0}, "on_each_pair's_order": {"agree": 1, "disagree": 0}}, "RPBE against r²SCAN": {"on_each_member's_sign": {"agree": 2, "disagree": 0}, "on_each_pair's_order": {"agree": 1, "disagree": 0}, "mean_difference": 0.08, "mean_absolute_difference_as_percent_of_the_mean_size": 0.0, "mean_absolute_difference_in_changes_between_members_as_percent_of_their_mean_size": 0.0}, "PBEsol against r²SCAN": {"on_each_member's_sign": {"agree": 2, "disagree": 0}, "on_each_pair's_order": {"agree": 1, "disagree": 0}, "mean_difference": 0.245, "mean_absolute_difference_as_percent_of_the_mean_size": 0.1, "mean_absolute_difference_in_changes_between_members_as_percent_of_their_mean_size": 7.7}}}, {"quantity": "C 1s binding energy from the Fermi level, in eV", "methods_and_checks": ["Plane-wave PAW DFT in VASP 6.6.1, as the difference of total energies with and without a core hole, corrected on a surface for the hole's periodic images. Each functional takes the same structure, which r²SCAN+rVV10 in our DFT code relaxed, mostly from a learned potential's proposal. Each element's binding energies are tied to one measured line, so the functionals' agreement on their size shows little, and it's their changes between members that test them. The runs have a frozen core, and on our test molecules r²SCAN's 2p shifts of Al, Si, P and S were on average 6 to 7% larger than all-electron PySCF's, by up to 0.6 eV, and some metals' were off by as large a share or more. A small shift whose initial- and final-state parts nearly cancel can be off by a larger one. A member with unlike atoms of an element gives the sort that its note names. Unless the quantity names an element, that atom can be of another element from one member to the next, as the one that binds comes first. Outside metals each face has its own zero, its vacuum level, so a change of binding energy between faces includes that of their potentials, and spectra wouldn't show it as it stands. Members can differ in their site and coverage, and their own records have the known errors."], "members": [{"member": "Zr(NMe2)4", "note": "1s of C in Zr(NMe2)4 (which has no bond to the surface), bonded to 3 H and N; its own record has a doubt; its sort is unchecked against measurements", "r²SCAN": 285.05, "RPBE": 285.09, "PBEsol": 285.08}, {"member": "Hf(NMe2)4", "note": "1s of C in Hf(NMe2)4 (which has no bond to the surface), bonded to 3 H and N; its own record has a doubt; its sort is unchecked against measurements", "r²SCAN": 285.08, "RPBE": 285.11, "PBEsol": 285.09}], "agreement": {"margin": 0.1, "all methods": {"on_each_member's_sign": {"agree": 2, "disagree": 0}, "on_each_pair's_order": {"agree": 0, "disagree": 0, "too_close_to_tell": 1}}, "RPBE against r²SCAN": {"on_each_member's_sign": {"agree": 2, "disagree": 0}, "on_each_pair's_order": {"agree": 0, "disagree": 0, "too_close_to_tell": 1}, "mean_difference": 0.035, "mean_absolute_difference_as_percent_of_the_mean_size": 0.0, "mean_absolute_difference_in_changes_between_members_as_percent_of_their_mean_size": null}, "PBEsol against r²SCAN": {"on_each_member's_sign": {"agree": 2, "disagree": 0}, "on_each_pair's_order": {"agree": 0, "disagree": 0, "too_close_to_tell": 1}, "mean_difference": 0.02, "mean_absolute_difference_as_percent_of_the_mean_size": 0.0, "mean_absolute_difference_in_changes_between_members_as_percent_of_their_mean_size": null}}}]}